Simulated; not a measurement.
{"formula": "Zr3Al", "space_group": "Pm-3m", "property": "the elastic constants, and the bulk, shear and Young's moduli", "method": {"name": "small strains, starting from the crystal as relaxed in r²SCAN", "program": "our DFT code", "run_in": "r²SCAN", "as_run": ["Our DFT code strained the relaxed crystal, in r²SCAN."], "in_general": "The cell is strained slightly along each independent direction, its atoms are relaxed, and the elastic constants are read from the stresses, in the ground state's own method and magnetic order. The moduli are Hill's means for a dense polycrystal at 0 K. They say how a perfect crystal gives at first, and nothing of when it yields or breaks. Our DFT code, VASP or ABINIT gives the forces and stresses, and our own scripts fit the constants to them. Outside our DFT code they also relax the atoms, and they correct VASP's stress for its cutoff."}, "notes": ["Our DFT code strained the relaxed crystal, in r²SCAN."], "structure": {"cell": {"a": 4.377}, "sites": [["Zr", "3c", 0, 0.5, 0.5], ["Al", "1a", 0, 0, 0]], "relaxed_in": "r²SCAN", "starting_structure": "a calculated one from the Materials Project"}, "values": {"bulk_modulus_in_GPa": 102, "shear_modulus_in_GPa": 59, "Young's_modulus_in_GPa": 149}, "notes_on_the_results": {"notes": ["Elastic constants in GPa (atoms relaxed under strains of about 2%): C₁₁ = 153, C₁₂ = 76.8, C₄₄ = 79.1.", "A polycrystal, by Hill's mean: bulk modulus 102 GPa, shear modulus 59.1 GPa, Young's modulus 149 GPa, Poisson's ratio 0.26."]}, "run_times": {"this_calculation": ["Our DFT code, r²SCAN relaxation in a fixed cell for the elastic constants, 2 runs (4 atoms, 17×17×17 k-mesh, 1 step): 8 s each on 16 vCPUs (AMD EPYC)."]}}